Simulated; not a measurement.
{"fragment": "SiCl2SiCl3", "formula": "Si2Cl5", "face": "Ti₅Si₃(0001)", "about": "Part of a network of reactions for the thermal atomic layer deposition of Ti5Si3 on itself. The slab was cut from the crystal at rev-vdW-DF2's lattice (a = 7.444, c = 5.105 Å), and is 7.7 Å thick, with its lowest 53% of atoms held and Si and Ti outermost. In rev-vdW-DF2 it had the lowest surface energy of 13 endings of 3 low-index faces that aren't polar, each in its smallest cell, at chemical potentials midway between those of the film's equilibria with its two neighbouring solids. It's a magnet in rev-vdW-DF2, with up to 0.3 μB on an atom, and the learned potentials that proposed its structures take no spin. In rev-vdW-DF2's tests of this slab with Cl, CO and an adatom, a finer k-mesh than the energies' moved an energy of adsorption by up to 0.005 eV (0.2%), and more held layers by 0.08 eV (3.8%), where the percentages are of those energies' mean size. The moments lie in the slab's held underside, and the calculated crystal has none. They vary by a few μB a cell with the method and the k-mesh, at little cost in energy. r²SCAN+rVV10 would make the clean slab a stronger magnet, and 10 meV an atom lower than without spin, but that state isn't used.", "method": "Plane-wave PAW DFT. rev-vdW-DF2 made the structures and vibrations, from starts that learned potentials proposed, and r²SCAN+rVV10, optB88-vdW and RPBE are single points on those structures. optB88-vdW is close kin to rev-vdW-DF2, so their agreement shows little, and RPBE has no dispersion, so it binds large fragments too weakly. A star marks what is adsorbed. Each fragment is alone in its cell on a clean face, where a film that grows is crowded and rough. Energies are electronic, with no zero-point energy unless they say so. The slab is Ti54Si36, with its lowest 48 atoms held, in a cell of 1.44 nm² by 27.5 Å, with a dipole correction. Its k-mesh is 2×2 shifted for structures and 3×3 shifted for energies, which are extrapolated from a Gaussian smearing of 0.2 eV. Each energy had a search for lower electronic states. rev-vdW-DF2's also tested for a magnet, and the other methods have spin only where it found one. Free molecules and solids were relaxed in rev-vdW-DF2 too, in cells and meshes of their own, and each method has one cutoff for them and the slab. Atoms count as bonded within 1.22 times the sum of their covalent radii plus 0.1 Å, and hollows of different stacking aren't told apart. Wavenumbers are with the slab held still, so by the reduced mass the stretch of a bond to one of its atoms is too low, by up to about half where that atom is much the lighter.", "search": "The learned potential PET-MAD relaxed 112 starts, which were made by docking it at random sites. It then tried 96 changes to the lowest. Another learned potential relaxed 144 more starts. DFT relaxed 5 of the proposed structures.", "known_errors": ["Against 9 binding energies of H, O and small molecules on Ru, Rh and Ir, derived from measurements, the mean absolute error was 0.33 eV (29% of the mean size) in rev-vdW-DF2, 0.49 (43%) in r²SCAN+rVV10, 0.33 (29%) in optB88-vdW and 0.29 (25%) in RPBE. In rev-vdW-DF2, all of them were too strong. RPBE's error is mostly that of NH₃ and two alkanes, which it binds too weakly or not at all. In rev-vdW-DF2, 7 differences between them of over 0.2 eV (0.61 on average) were 25% off, and 100% had the right sign. So rev-vdW-DF2 missed our pass mark (0.2 eV and 25%, with differences under 50% off and 85% right in sign). Trends between faces are barely tested. No measured case had a halogen, a precursor or a large ligand, or was on Mo or a compound.", "A random 75 early fragments were searched again, about three times as hard and from another seed. In rev-vdW-DF2 that found a state over 0.1 eV lower (3% of a mean formation energy) in 6 of them, by at most 0.8 eV. The larger ones among them had had about 50 to 65 starts on PET-MAD, where later ones have 112."], "first_starts_that_became_something_else_on_PET-MAD": {"SiCl3SiCl* + Cl*": 21, "SiCl2SiCl* + 2 Cl*": 16, "SiCl2Si* + 3 Cl*": 15, "SiCl2SiCl2* + Cl*": 13, "others": 11}, "formation_energy_eV": {"reaction": "5 HCl(g) + 2 SiH4(g) → SiCl2SiCl3* + 6.5 H2(g)", "rev-vdW-DF2": -6.79, "r²SCAN+rVV10": -6.96, "optB88-vdW": -6.92, "RPBE": -4.75, "range": "2.21 eV, 35% of their mean size (0.17 eV without RPBE)", "signs": "agree"}, "in_rev-vdW-DF2": {"bonded": "Cl to 1 Ti (×2); Si to 3 Ti", "bonds_to_the_slab_Å": {"Cl1–Ti(s)": [2.54], "Si2–Ti(s)": [2.59, 2.67, 2.67], "Cl3–Ti(s)": [2.54]}, "own_bonds_Å": {"Cl1–Si2": 2.21, "Si2–Cl3": 2.21, "Si2–Si4": 2.38, "Si4–Cl5": 2.06, "Si4–Cl6": 2.06, "Si4–Cl7": 2.06}, "bader_charge_e": -0.94, "bader_charges_e": {"Cl1": -0.7, "Si2": 0.6, "Cl3": -0.7, "Si4": 2.04, "Cl5": -0.74, "Cl6": -0.74, "Cl7": -0.71}, "work_function_eV": {"clean": 4.54, "with_it": 4.83}, "d_band_centre_of_the_bonded_atoms_when_clean_eV": 0.95, "moment_of_the_cell_μB": {"clean": 2.07, "with_it": 2.93}, "largest_move_of_a_slab_atom_Å": 0.17, "wavenumbers_cm-1": "18 31 33 70 83 85 90 117 146 161 170 177 185 189 236 357 363 374 515 551 553", "structure_Å": "Cl1 0.00 0.00 2.49; Si2 1.89 -0.87 1.75; Cl3 1.70 -2.94 2.49; Si4 3.28 -0.06 3.50; Cl5 5.15 -0.92 3.42; Cl6 3.49 1.99 3.41; Cl7 2.44 -0.53 5.32; Ti(s) 0.12 0.01 -0.04; Ti(s) 1.77 -2.84 -0.04; Ti(s) 3.29 -0.06 -0.28"}, "doubts": ["Some of these results are doubtful; see the notes after them."], "notes_on_the_results": {"doubts": ["It has no spin in r²SCAN+rVV10, which would make the slab a stronger magnet. Its energy includes rev-vdW-DF2's change with spin less the clean slab's, of -0.02 eV.", "It had the program's warning on its electronic state: unconfirmed state.", "In DFT 1 of its 5 starts didn't stay whole, and the lowest of those became SiCl2Si* + 3 Cl*, so this minimum may be a high and short-lived one, whose energy is no guide to how strongly the face binds it."]}, "run_times": ["a search for a fragment's poses with the learned potential PET-MAD (97 atoms): 1,028 s on 16 vCPUs (AMD EPYC).", "relaxations with a learned potential, and not DFT (97 atoms): 27 s on one shared H100.", "rev-vdW-DF2 relaxation of a slab, 6 runs (90 to 97 atoms): 360 to 3,075 s each on 16 vCPUs (AMD EPYC, Intel Xeon).", "rev-vdW-DF2 single point on a slab, with a search for lower electronic states, 5 runs (90 to 97 atoms): 68 to 3,225 s each on 16 vCPUs (AMD EPYC).", "r²SCAN+rVV10 single point on a slab, with a search for lower electronic states, 2 runs (90 to 97 atoms): 168 to 216 s each on 16 vCPUs (AMD EPYC).", "optB88-vdW single point on a slab, with a search for lower electronic states, 2 runs (90 to 97 atoms): 2,206 to 2,312 s each on 16 vCPUs (Intel Xeon).", "RPBE single point on a slab, with a search for lower electronic states, 2 runs (90 to 97 atoms): 973 to 1,324 s each on 16 vCPUs (AMD EPYC).", "rev-vdW-DF2 force constants of an adsorbate by finite differences in the DFT code, 2 runs (97 atoms): 1,015 to 1,228 s each on 16 vCPUs (AMD EPYC)."]}